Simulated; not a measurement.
{"formula": "DyCd2", "space_group": "P6/mmm", "property": "relaxed structure and formation energy", "method": {"name": "r²SCAN", "program": "our DFT code", "known_error": "On compounds of trivalent lanthanides with 4f in the core in our tests, it missed measured volumes by 1.5% and five formation enthalpies by 0.1 eV per atom on average. Its competing phases and elements may have used one too. Put on one zero, their energies agreed within 0.13 meV per atom in nine of ten, but about one magnetic run in fifty ended in another state."}, "notes": ["A learned potential took the relaxation's first steps, and DFT finished it. No distortion of lower symmetry was looked for, except any that an order of spins or orbitals brings, so the crystal may be unstable against one.", "The hull is built from a list of measured and predicted phases of these elements, in the same method. Most of those were relaxed by a learned potential and then loosely by DFT, which in a few left the potential's cell as it was.", "The states at the Fermi level are averaged over about 0.1 eV.", "The formation energy is relative to hcp Dy (taken without spin, though weak 5d moments would lower it by about 20 meV per atom) and hcp Cd.", "Dy is calculated as trivalent, with its 4f electrons held in the core, so their moment and levels are left out. Its PAW file is pslibrary's, regenerated with an added f projector that was set by agreement with VASP.", "Holding 4f in the core leaves false steps in formation energy from one lanthanide to the next. The energy above the hull mostly cancels these steps. A frozen 4f shell overstates the lanthanides' contraction. In our r²SCAN tests against measured cells, insulators' volumes were typically 2% too large with Pr or Nd and 1 to 2% too small with Dy to Tm, against 0.5% too large with Y, La or Lu."], "structure": {"cell": {"a": 4.897, "c": 3.467}, "sites": [["Dy", "1a", 0, 0, 0], ["Cd", "2d", "1/3", "2/3", 0.5]], "relaxed_in": "r²SCAN", "before_relaxation": {"source": "a calculated one from the Materials Project", "space_group": "P6/mmm", "cell": {"a": 4.91, "c": 3.472}, "sites": [["Dy", "1a", 0, 0, 0], ["Cd", "2d", "1/3", "2/3", 0.5]]}}, "values": {"formation_energy_eV_per_atom": -0.378, "energy_above_hull_meV_per_atom": 0, "band_gap_eV": 0.0, "states_at_fermi_level_per_eV_per_atom": 0.65, "unenhanced_sommerfeld_coefficient_mJ_per_K2_per_mol_of_atoms": 1.54, "density_g_per_cm3": 8.93, "volume_Å3_per_atom": 24.0, "magnetic_order_without_4f_moments": "none", "dimensions_of_bonding": 3, "is_polar": false, "nearest_neighbours_Å": {"Cd–Cd": 2.83, "Dy–Cd": 3.32}, "neighbours": {"Dy": "12 Cd at 3.32 Å and 2 Dy at 3.47 Å", "Cd": "5 Cd (3 at 2.83 and 2 at 3.47 Å) and 6 Dy at 3.32 Å"}, "lowest_mixture_of_other_formulas": [{"formula": "DyCd3", "space_group": "Cmcm", "share_of_atoms": 0.667, "formation_energy_eV_per_atom": -0.328, "structure_is_from": "the Materials Project"}, {"formula": "DyCd", "space_group": "Pm-3m", "share_of_atoms": 0.333, "formation_energy_eV_per_atom": -0.387, "structure_is_from": "the Materials Project"}], "energy_above_that_mixture_meV_per_atom": -30}, "notes_on_the_results": {"notes": ["An estimate puts this formula's other structure higher. It rests on a stored DFT result in our DFT code's r²SCAN+rVV10, shifted by a fit to the scale of our DFT code's r²SCAN. Only the shift depends on a structure that a learned potential relaxed. The nearest is in space group Imma, and is estimated to lie about 5 meV per atom higher.", "The relaxed crystal is itself among the listed phases, one from the Materials Project, and the Materials Project or the COD lists a sample in its space group.", "No lower state came from starting with parallel or opposed spins."]}, "run_times": {"relaxation_and_ground_state": ["The learned potential PET-OMat, first guess at the structure, which DFT may not use (3 atoms): 10 s on 4 vCPUs (AMD EPYC).", "Our DFT code, r²SCAN single point, 10 runs: from 5 s (3 atoms, 490 k-points, light settings) to 14 s (6 atoms, 320 k-points, spin-polarised, light settings) on 4 vCPUs (AMD EPYC), summing to 77 s.", "Our DFT code, r²SCAN relaxation (3 atoms, 704 k-points, 5 steps): 8 s on 4 vCPUs (AMD EPYC).", "Our DFT code, r²SCAN relaxation (3 atoms, 3,724 k-points, 7 steps): 11 s on 16 vCPUs (AMD EPYC).", "Our DFT code, r²SCAN single point with band energies (3 atoms, 704 k-points, bands at 258 k-points): 8 s on 4 vCPUs (AMD EPYC).", "Together these used 9.8 vCPU-minutes."]}}